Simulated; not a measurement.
{"formula": "SrPd2SbAs", "space_group": "I4/mmm", "property": "Mössbauer parameters", "of": {"nucleus": "121Sb"}, "method": {"name": "r²SCAN", "program": "dft", "known_error": "In our tests its isomer shifts missed 16 measured ones by 0.5 mm/s on average, and its quadrupole couplings missed 83 measured ones of various elements, three of them Sb's, by 10% in the median."}, "notes": ["The parameters are for atoms at rest. Velocities are for the γ ray of 37.13 keV. The coupling is eQVzz, for the ground level's tabulated quadrupole moment Q of −543 mb (Stone, IAEA, INDC(NDS)-0833, 2021).", "The isomer shift is against InSb, from the density at the nucleus by a straight line that is fitted to the measured shifts of 16 sites. In our tests that line put InSb itself at +0.47 mm/s, and not at zero. How well it ranks similar crystals hasn't been tested.", "Spin–orbit coupling is left out, which can move the gradients at and beside Sb. In our tests it moved some heavy elements' by next to nothing, and Bi's in Bi₂Se₃ by over half."], "structure": {"cell": {"a": 4.548, "c": 21.164}, "sites": [["Sr", "4e", 0, 0, 0.1301], ["Pd", "4c", 0, 0.5, 0], ["Pd", "4e", 0, 0, 0.3024], ["Sb", "4e", 0, 0, 0.4279], ["As", "4d", 0, 0.5, 0.25]], "relaxed_in": "r²SCAN", "starting_structure": "a calculated one, made by putting other elements into a structure from the Materials Project or the Crystallography Open Database and relaxing it with the learned potential PET-OMat"}, "values": {"sites": {"Sb": {"isomer_shift_mm_per_s": 1.37, "quadrupole_coupling_mm_per_s": -4.94, "Vzz_1e21_V_per_m2": 11.3, "asymmetry": 0, "Vzz_axis": "along c (towards a neighbouring Pd)"}}}, "ground_state": {"method": "r²SCAN", "program": "dft", "energy_above_hull_meV_per_atom": 20, "magnetic_order": "none"}, "notes_on_the_results": {"notes": ["By Löwdin's projections, Sb's valence shell holds 1.49 s and 3.57 p electrons, of which the p orbital along the axis of Vzz holds 1.08 electrons, and the two across it 1.24 each on average. These counts move charge from anions to cations, so they compare only between sites with like neighbours, and to about 0.03 electron. In our tests an imbalance of under 0.2 electron followed the gradient poorly. In a few test crystals an s electron was worth about −19 mm/s of shift, and a p electron +1.", "The remaining notes are on the crystal's structure and ground state.", "The crystal lies 20 meV per atom above another structure of this formula, one from OQMD in space group P4/nmm."]}, "run_times": {"this_property": ["r²SCAN single point with electric field gradients (10 atoms, 1,944 k-points): 18 s on 16 vCPUs (AMD EPYC).", "r²SCAN single point with electric field gradients (10 atoms, 800 k-points): 35 s on 4 vCPUs (AMD EPYC).", "r²SCAN single point (10 atoms, 512 k-points): 47 s on 4 vCPUs (AMD EPYC).", "Together these used 10 vCPU-minutes."]}}